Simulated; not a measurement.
{"formula": "Ca12As5N2", "space_group": "C2/m", "property": "relaxed structure and formation energy", "method": {"name": "r²SCAN+rVV10", "program": "dft", "known_error": "On compounds with a large volume per atom in our tests, it missed measured formation enthalpies by 0.06 eV per atom and volumes by 1.7% on average. Its competing phases and elements may have used any of our builds. Put on one zero, their energies agreed within 0.13 meV per atom in nine of ten, but about one magnetic run in fifty ended in another state."}, "notes": ["A learned potential took the relaxation's first steps, and DFT finished it. No distortion of lower symmetry was looked for, except any that an order of spins or orbitals brings, so the crystal may be unstable against one.", "The hull is built from a list of measured and predicted phases of these elements, in the same method. Most of those were relaxed by a learned potential and then loosely by DFT, which in a few left the potential's cell as it was.", "The states at the Fermi level are averaged over about 0.1 eV.", "A label such as Ca1 counts that element's sites, in the structure's order.", "The formation energy is relative to fcc Ca, grey As and N₂ molecules.", "Our list of phases has no other structure of this formula, so none was compared.", "r²SCAN+rVV10 can give a metal moments that are too large, or that the real one lacks, and can choose the wrong order."], "caution": "Some of these results are doubtful; see the notes after them.", "values": {"formation_energy_eV_per_atom": -1.155, "energy_above_hull_meV_per_atom": 102, "cohesive_energy_eV_per_atom": 3.86, "band_gap_eV": 0.0, "states_at_fermi_level_per_eV_per_atom": 0.31, "unenhanced_sommerfeld_coefficient_mJ_per_K2_per_mol_of_atoms": 0.72, "density_g_per_cm3": 2.85, "volume_Å3_per_atom": 27.1, "magnetic_order": "ferromagnetic", "kind_of_order_is_decided_in_this_method": false, "net_moment_μB_per_formula_unit": 2.87, "dimensions_of_bonding": 3, "is_polar": false, "nearest_neighbours_Å": {"Ca–N": 2.42, "Ca–As": 2.95}, "neighbours": {"Ca1": "2 N at 2.42 Å (98° apart) and 1 As at 2.96 Å [distorted CaN₂As trigonal plane]", "Ca2": "2 N at 2.47 Å (97° apart) and 2 As at 2.95 and 3.00 Å [CaN₂As₂, with angles of 97, 98, 99 and 154°]", "Ca3": "4 As (3 at 2.96 and 1 at 3.04 Å) [CaAs₄ tetrahedron, angles 98 to 124°]", "Ca4": "1 N at 2.47 Å and 3 As (1 at 2.95, 1 at 2.97 and 1 at 3.03 Å) [CaNAs₃, with angles of 98 to 140°]", "As1": "6 Ca at 2.96 Å", "As2 and As3": "7 Ca at 2.95 to 3.04 Å", "N": "6 Ca (2 at 2.42 and 4 at 2.47 Å)"}, "shortest_distances_of_other_pairs_Å": {"Ca–Ca": 3.19}, "lowest_mixture_of_other_formulas": [{"formula": "Ca3AsN", "space_group": "Pnma", "share_of_atoms": 0.526, "formation_energy_eV_per_atom": -1.329, "structure_is_from": "the Materials Project"}, {"formula": "Ca5As3", "space_group": "P6_3/mcm", "share_of_atoms": 0.421, "formation_energy_eV_per_atom": -1.325, "structure_is_from": "the Materials Project"}, {"formula": "Ca", "share_of_atoms": 0.053}], "energy_above_that_mixture_meV_per_atom": 102}, "structure": {"cell": {"a": 16.049, "b": 7.351, "c": 9.103, "beta": 106.48}, "sites": [["Ca", "4i", 0.0033, 0, 0.3265], ["Ca", "4i", 0.4987, 0, 0.3191], ["Ca", "8j", 0.1511, 0.2488, 0.0736], ["Ca", "8j", 0.1602, 0.2552, 0.581], ["As", "2a", 0, 0, 0], ["As", "4i", 0.3088, 0, 0.1515], ["As", "4i", 0.3146, 0, 0.6625], ["N", "4h", 0, 0.2481, 0.5]], "relaxed_in": "r²SCAN+rVV10", "before_relaxation": {"source": "a calculated one from the Alexandria database", "space_group": "C2/m", "cell": {"a": 16.157, "b": 7.428, "c": 9.19, "beta": 106.57}, "sites": [["Ca", "4i", 0.0029, 0, 0.3261], ["Ca", "4i", 0.499, 0, 0.3194], ["Ca", "8j", 0.1507, 0.2496, 0.0729], ["Ca", "8j", 0.1602, 0.2563, 0.582], ["As", "2a", 0, 0, 0], ["As", "4i", 0.3084, 0, 0.1511], ["As", "4i", 0.3138, 0, 0.6616], ["N", "4h", 0, 0.2462, 0.5]]}}, "notes_on_the_results": {"notes": ["A rougher run with slight opposed spins ended close enough in energy to parallel spins that those may not be the lowest, so the kind of order isn't decided.", "Through its 1 to 4 As and 0 to 2 N, each Ca shares edges with 1 to 5 Ca, and corners with 12 to 15 Ca (Ca–N/As–Ca 77 to 180°)."]}, "run_times": {"relaxation_and_ground_state": ["The learned potential PET-MAD, first guess at the structure, which DFT may not use (19 atoms): 11 s on 4 vCPUs (Intel Xeon).", "r²SCAN+rVV10 single point, 13 runs (19 atoms): from 5 s (3×3×3 k-mesh, spin-polarised) to 3.2 min (96 k-points, spin-polarised, light settings) on 16 vCPUs, summing to 9.0 min.", "r²SCAN+rVV10 relaxation, 2 runs (19 atoms): 17 s (96 k-points, 6 steps) and 69 s (75 k-points, spin-polarised, 5 steps) on 16 vCPUs.", "r²SCAN+rVV10 single point with band energies (19 atoms, 200 k-points, bands at 157 k-points, spin-polarised): 2.5 min on 16 vCPUs (Intel Xeon).", "Together these used 3.5 vCPU-hours."]}}